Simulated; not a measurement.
{"film": "amorphous In–Ga–Zn oxide (In:Ga:Zn = 10:1:1)", "defect": "one F in place of an O", "series": "F atoms in place of O in amorphous In–Ga–Zn oxide (In:Ga:Zn = 10:1:1), from site to site", "method": "Plane-wave PAW DFT in our DFT code, at the one k-point (¼, ¼, ¼) and at the film's own fixed lattice. r²SCAN found the structures, with the middle of a smooth cutoff at 330 eV in the searches and then at 540 eV. HSE06, DD-PBE0 and HISS are single points at those structures, at 510 eV. DD-PBE0 has 1/ε∞ = 0.25 of exact exchange, by the film's calculated ε∞, and HISS is a double range-separated hybrid. An even number of electrons was relaxed without spin, and then tested for a lower magnetic state in r²SCAN, but not in the hybrids. \"HSE06, relaxed\" is no single point, but has each structure converged again in HSE06. At each charge DFT relaxed starting structures about the site. Where a first round of those gave a form of the wanted sort, with an even number of electrons, a learned potential proposed more. The lowest form of that sort was taken, which needn't be the lowest in the cell. Where hops were searched, it then settled, step by step, into any lower minimum that it reaches with its charge kept, either over less than 0.2 eV or, if that minimum is no hop away, by a way no higher than its lowest hop. The film wasn't annealed about it. At +1 it's the ion F⁻ at the chosen O's site, or within 2.5 Å of it. At −1, r²SCAN searched for a form that traps two further electrons on metals, of which one lies within 4.2 Å of that site or of the ion. Where there is none, or the level (+1/−1) lies over the conduction edge, it's a shallow donor as far as this search shows, and any such trap is at most metastable. Its starts had the ion at or beside its site, so that form and level are for an ion that has had no time to diffuse away. Parting into a neutral vacancy and a distant ion is often lower, and is estimated apart, where both were calculated. That adds the vacancy's formation energy to that of the added ion that is its cell's lowest in r²SCAN, with no interaction or barrier. Charge 0 wasn't searched, since all three traps of one electron that we tested gave it to the band in a larger cell. A formation energy has the Fermi level at the same method's conduction edge, counts F from ½F₂ and O from ½O₂ at rest, and has Kumagai and Oba's correction for a charge's images. A level (q/q′) is the Fermi level at which those charges' lowest forms tie. Unless they say otherwise, levels are counted from the same method's conduction edge in the perfect cell, with its atoms at rest, so a positive one is in the band. The valence edge is that cell's highest filled level, and a level under it means that the holes would rather be in the band. Two charges' forms may lie at different places, and what is calculated from both then includes the energy of that move. The edges are from a 2×2×2 mesh through Γ. Electrons that spread over more than a quarter of the atoms are the band's, and give no value. Atoms' charges and spins, lengths and harmonic wavenumbers are r²SCAN's, the last with all but the defect's own atoms held. A free energy adds the ideal gases, those atoms' modes and an O₂'s spin states, less the chosen O's three modes for each O of the film that those atoms include or replace, and no other change in the film's vibrations or edges. To see whether the glass itself had relaxed, each of r²SCAN's forms was undone and relaxed, which can miss a gain. A form one hop away wasn't, and may include one. It's the end of a hop that was recorded, and others may end lower. In, Ga and Zn count as bonded to O, F or N within 2.65, 2.35 and 2.5 Å, and to Cl within 0.35 more. Two anions are bonded within 2.1 Å, or 2.3 with Cl. A metal's count of O leaves out an added O₂. Its bond to O is broken or made if it passes that length by 0.15 Å on both sides. Coordinates are in Å from the middle of the defect's anions, or from the O that has most of a lone hole, as are a form's distances to the chosen site and to other forms. The film's change leaves out any atom that is added or taken out, with its bonds.", "film's_making": "The film is modelled by 7 cubic, periodic and stoichiometric cells of 177 atoms, with no surface and no hydrogen of their own. A learned potential cooled each from a melt, at 30 K/ps from 1,900 to 700 K, at no pressure. Most compositions were cooled more slowly, but those like this one then tend to crystallise. 1 more of this film's cells was dropped for beginning to crystallise. r²SCAN relaxed the cells to zero pressure, though a cube keeps a shear stress of about 1 GPa, and aged them: it put a vacancy (neutral, and +2) or a proton at each O, or a hydride beside each metal atom, relaxed, undid that and relaxed again, and kept any form that was over 0.04 eV lower with no O–O or metal–metal bond. A wider search can still find lower ones. A sputtered or ALD film isn't made so, and its structure may differ.", "known_errors": "At 30 sites of ten such defects in three compositions, r²SCAN's search was repeated with up to twice the starts and other random shakes. Of their 55 forms, 51 kept their energy within 0.05 eV. The other four differed by 0.3 to 0.5 eV (20 to 35% of r²SCAN's mean gap), two each way, so a search can miss a lower form. The two that fell were among the five traps beside F or Cl, so the level (+1/−1) may well be too high, there by 0.15 eV. In cells four times as large, relaxed again in r²SCAN at the lower cutoff and with no new search, 55 formation energies moved by 0.13 eV, and 39 levels by 0.12 (root mean squares; both about 9% of that gap). Those of charged added O, of two holes and of two trapped electrons moved by up to 0.5. At the same structures, 16 r²SCAN levels differed in VASP by 0.04 eV, and 47 formation energies by 0.08 (root mean squares; 3 and 6% of that gap). From each method's conduction edge, 27 two-electron levels of added O, and of N, F or Cl in an O's place, lay on average 0.60 eV higher in r²SCAN than in the RPA with G₀W₀'s edge, and 0.42 higher in HSE06 (20 and 14% of G₀W₀'s gap). DD-PBE0's and HISS's differed from the RPA's by 2 and 4% of it (root mean squares).", "lab_check": "No energy or level of this defect in an amorphous film was compared with a measurement, so those and their trends with composition are unchecked. In crystals, the enthalpies of making ZnF₂ and GaF₃ from their metals' oxides and F₂, with O₂ given off, were compared with measured ones, at 298 K and with r²SCAN's harmonic modes. HSE06's were 2.5% off (0.05 eV for each F; a root mean square), within our bar of 0.2 eV, r²SCAN's and DD-PBE0's 3%, and HISS's 6%. In crystalline In₂O₃ and ZnO, r²SCAN's search found no form that traps further electrons. That agrees with measured films of In₂O₃ and (Mg,Zn)O, in which F is a shallow donor, though most of their F gives no carrier. HSE06's gap of amorphous InGaZnO₄ is 21% under measured ones, and DD-PBE0's and HISS's are 8 to 9% over.", "cell": {"atoms": "In60 Ga6 Zn6 O105", "side_Å": 13.31, "film's_density_g/cm³": 6.57}, "site": "cell 6, site 122 (Ga2Zn), an O that was chosen at random, apart from its cell's others", "that_O_in_the_perfect_film": {"its_metals_(and_how_many_O_each_has)": "Ga at 1.86 Å (4 O), Ga at 1.87 Å (4 O), Zn at 1.97 Å (4 O)", "Bader_charge_e": -1.31, "electron's_potential_energy_over_the_mean_at_O_eV": -0.31, "atoms_within_3.5_Å_of_it_xyz": "O 0.00 0.00 0.00; Ga 0.79 -1.08 -1.29; Ga 1.03 0.23 1.55; Zn -1.81 -0.38 0.67; O 0.46 -2.76 -0.59; O 0.64 -1.36 2.44; O 2.53 -0.38 -1.44; O 0.43 1.75 2.32; O -2.64 1.34 0.49; O 0.06 -0.82 -2.93; Ga -1.05 0.73 -2.93; O 0.46 1.83 -2.62; O 2.85 0.15 1.53; O 1.13 3.11 -0.35; O -2.54 -0.36 -2.31; In 2.40 1.86 -1.67"}, "cell's_gap_eV": {"r²SCAN": 1.04, "HSE06": 2.03, "DD-PBE0": 2.72, "HISS": 2.94, "HSE06, relaxed": 2.1}, "calculated_static_permittivity_in_the_correction": 14.6, "charges": [{"charge": "+1", "starting_structures": "25", "it_is": "a fluoride ion", "its_anions": [{"atom": "F", "its_metals_(and_how_many_O_each_has)": "Ga at 1.87 Å (3 O), Zn at 2.14 Å (4 O)", "Bader_charge_e": -0.8}], "from_the_chosen_site_Å": 0.57, "film's_change": {"furthest_move": "O by 1.50 Å", "move_over_0.5_Å": "7 O and 1 Ga", "bonds_broken": "4 In–O, 1 Ga–O and 1 Zn–O", "bonds_made": "3 In–O, 1 Ga–O and 1 Zn–O"}, "atoms_within_3.5_Å_xyz": "F 0.00 0.00 0.00; Ga 1.06 -1.23 -0.92; Zn -1.53 -0.61 1.37; Ga -0.80 0.55 -2.41; O 0.35 -0.96 -2.57; O -0.06 -1.29 2.56; O -2.47 1.00 1.09; O 0.54 -2.82 -0.19; O 0.69 1.69 -2.28; O 2.75 -0.48 -1.01; O -2.31 -0.54 -1.81; Ga 1.43 -0.15 2.77; O 2.42 -1.31 1.71; O 1.29 3.02 -0.02; O 0.90 1.57 2.75; In 2.58 1.74 -1.27; O -1.91 2.09 -1.82; In -0.64 3.32 -0.84", "its_own_atoms'_wavenumbers_cm⁻¹": [460, 239, 168], "formation_energy_eV": {"r²SCAN": -1.75, "HSE06": -1.78, "DD-PBE0": -1.48, "HISS": -1.62, "HSE06, relaxed": -1.73}, "of_which_the_images'_correction_in_r²SCAN_eV": 0.06, "to_add_for_a_free_energy_eV": {"against": "1 bar of F₂ and 0.2 bar of O₂"}}, {"charge": "−1", "starting_structures": "34, of which 34 shared their charge with a band, or had no bond to hold it", "no_form": "r²SCAN found none here, and the hybrids weren't tried."}], "levels_from_the_conduction_edge_eV": "None was found: in r²SCAN no form kept further electrons at the defect, so there it's probably a shallow donor.", "formation_energy_of_this_site's_bare_vacancy,_before_any_settling_elsewhere,_by_charge_eV": {"+2": {"r²SCAN": 1.83, "HSE06": 2.01, "DD-PBE0": 2.62, "HISS": 3.1, "HSE06, relaxed": 2.07}, "0": {"r²SCAN": 3.93, "HSE06": 3.91, "DD-PBE0": 3.94, "HISS": 4.58, "HSE06, relaxed": 3.88}}, "energy_of_filling_it_from_½F₂,_with_electrons_at_the_conduction_edge_eV": {"from charge 0 to +1": {"r²SCAN": -5.69, "HSE06": -5.69, "DD-PBE0": -5.42, "HISS": -6.2, "HSE06, relaxed": -5.61}, "from charge +2 to +1": {"r²SCAN": -3.59, "HSE06": -3.79, "DD-PBE0": -4.1, "HISS": -4.73, "HSE06, relaxed": -3.8}}, "if_it_parts_into_that_vacancy_and_a_distant_ion": {"added_ions_compared_in_this_cell": 2, "formation_energy_of_the_lowest_at_−1_eV": {"r²SCAN": -3.05, "HSE06": -2.96, "DD-PBE0": -3.28, "HISS": -3.67, "HSE06, relaxed": -2.98}, "its_sum_with_the_neutral_vacancy's_eV": {"r²SCAN": 0.89, "HSE06": 0.95, "DD-PBE0": 0.67, "HISS": 0.9, "HSE06, relaxed": 0.9}, "level_(+1/−1)_with_that_sum,_from_the_conduction_edge_eV": {"r²SCAN": 1.32, "HSE06": 1.36, "DD-PBE0": 1.07, "HISS": 1.26, "HSE06, relaxed": 1.31}, "note": "The bare vacancy is shallow in r²SCAN, so the band may take its electrons."}, "notes": ["At charge +1, this is the form into which it settled while its hops were searched, 0.23 eV under the first search's lowest in r²SCAN. ", "At charge +1, the film doesn't go back once the defect is undone, but in r²SCAN stays 0.10 eV over where it began."], "note_on_the_runs": "A run of rough relaxations has up to four, with the time of all and the steps of the longest.", "run_times": ["rough r²SCAN relaxations of a search, in our DFT code, 31 runs (177 atoms): 99 to 2,226 s each on 4 vCPUs (AMD EPYC, Intel Xeon).", "relaxations with a learned potential, and not DFT (177 atoms): 7 s on one shared H100.", "r²SCAN relaxation and single point, in our DFT code, 3 runs (177 atoms): 264 to 567 s each on 8 vCPUs (AMD EPYC 9755, Intel Xeon).", "single points in HSE06, DD-PBE0, HISS, with the search for lower states, in our DFT code, 2 runs (177 atoms): 40 to 42 s each on one H100.", "HSE06 relaxation and single point, in our DFT code, 2 runs (177 atoms): 23 to 25 s each on one H100.", "r²SCAN force constants by finite differences, in our DFT code, 3 runs (177 atoms): 211 to 408 s each on 8 vCPUs (AMD EPYC, AMD EPYC 9755).", "the molecule F₂ in each method, with its modes, in our DFT code (2 atoms): 194 s on 8 vCPUs (AMD EPYC 9755).", "the molecule O₂ in each method, in our DFT code (2 atoms): 82 s on one H200.", "rough r²SCAN relaxations of a search, in our DFT code (177 atoms): 35 s on 8 vCPUs (AMD EPYC).", "r²SCAN relaxation and single point, in our DFT code (177 atoms): 12 s on one H200.", "single points in HSE06, DD-PBE0, HISS, with the search for lower states, in our DFT code (177 atoms): 38 s on one H200.", "HSE06 relaxation and single point, in our DFT code (177 atoms): 21 s on one H200.", "single points in r²SCAN, HSE06, DD-PBE0, HISS, with the search for lower states, in our DFT code (177 atoms): 131 s on one H200.", "single points in HSE06, with the search for lower states, in our DFT code (177 atoms): 39 s on one H200."]}